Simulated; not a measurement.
{"formula": "SnP4O12", "space_group": "C2/c", "property": "relaxed structure and formation energy", "method": {"name": "r²SCAN", "program": "dft", "known_error": "On oxides and halides in our tests, it missed measured formation enthalpies by 0.07 eV per atom and volumes by 1% on average. Its competing phases and elements may have used any of our builds. Put on one zero, their energies agreed within 0.13 meV per atom in nine of ten, but about one magnetic run in fifty ended in another state."}, "notes": ["The values with spin–orbit coupling rest on a further run, with no atom moved. All the others leave it out.", "The hull is built from a list of measured and predicted phases of these elements, in the same method. Most of those were relaxed by a learned potential and then loosely by DFT, which in a few left the potential's cell as it was.", "A label such as P1 counts that element's sites, in the structure's order.", "The formation energy is relative to grey Sn, black P (measured enthalpies usually start from red P or else from white P, which lies higher) and O₂ molecules.", "The relaxed crystal is itself among the listed phases, one from the Materials Project.", "The gap in r²SCAN is typically 20 to 30% too narrow, by our tests."], "structure": {"cell": {"a": 11.853, "b": 8.343, "c": 9.938, "beta": 117.43}, "sites": [["Sn", "4c", 0.25, 0.25, 0], ["P", "8f", -0.0124, 0.2381, 0.0244], ["P", "8f", 0.1817, 0.0018, 0.6967], ["O", "8f", 0.0378, 0.3805, 0.4118], ["O", "8f", 0.0575, 0.0992, 0.153], ["O", "8f", 0.0615, 0.2391, 0.9322], ["O", "8f", 0.1433, 0.1461, 0.5819], ["O", "8f", 0.2272, 0.0618, 0.8549], ["O", "8f", 0.2219, 0.4027, 0.826]], "relaxed_in": "r²SCAN", "before_relaxation": {"source": "a calculated one from the Materials Project", "space_group": "C2/c", "cell": {"a": 12.584, "b": 8.329, "c": 10.129, "beta": 116.7}, "sites": [["Sn", "4c", 0.25, 0.25, 0], ["P", "8f", 0.0039, 0.2445, 0.0299], ["P", "8f", 0.1747, 0.0159, 0.6841], ["O", "8f", 0.0114, 0.3875, 0.3981], ["O", "8f", 0.0647, 0.0978, 0.1518], ["O", "8f", 0.071, 0.2424, 0.9339], ["O", "8f", 0.1248, 0.1649, 0.5755], ["O", "8f", 0.2248, 0.0724, 0.842], ["O", "8f", 0.2337, 0.4299, 0.85]]}}, "values": {"formation_energy_eV_per_atom": -2.151, "energy_above_hull_meV_per_atom": 38, "cohesive_energy_eV_per_atom": 5.14, "band_gap_eV": 3.84, "gap_is_direct": false, "least_direct_gap_eV": 3.91, "density_g_per_cm3": 3.31, "volume_Å3_per_atom": 12.83, "magnetic_order": "none", "formation_energy_with_spin_orbit_eV_per_atom": -2.149, "band_gap_with_spin_orbit_eV": 3.85, "least_direct_gap_with_spin_orbit_eV": 3.91, "dimensions_of_bonding": 3, "is_polar": false, "nearest_neighbours_Å": {"P–O": 1.44, "Sn–O": 2.02}, "neighbours": {"Sn": "6 O (2 at 2.02, 2 at 2.05 and 2 at 2.06 Å) [SnO₆ octahedron]", "P1 and P2": "4 O at 1.44 to 1.64 Å", "O1": "1 P at 1.44 Å", "O2 and O4": "2 P at 1.57 to 1.64 Å (132 to 135° apart)", "O3, O5 and O6": "1 P at 1.49 to 1.53 Å and 1 Sn at 2.02 to 2.06 Å (P–O–Sn 129 to 149°)"}, "lowest_mixture_of_other_formulas": [{"formula": "SnP2O7", "space_group": "P-1", "share_of_atoms": 0.588, "formation_energy_eV_per_atom": -2.238, "structure_is_from": "the Materials Project"}, {"formula": "P2O5", "space_group": "Pnma", "share_of_atoms": 0.412, "formation_energy_eV_per_atom": -2.118, "structure_is_from": "the Materials Project"}], "energy_above_that_mixture_meV_per_atom": 38}, "notes_on_the_results": {"notes": ["DFT reaches this structure both by itself and after a learned potential has taken the relaxation's first steps. No distortion of lower symmetry was looked for, except any that an order of spins or orbitals brings, so the crystal may be unstable against one.", "Through its 6 O, Sn shares corners with 6 P. Through its 4 O, P1 shares corners with 1 Sn and 2 P (P–O–P 132 to 135°). Through its 4 O, P2 shares corners with 2 Sn and 2 P (P–O–P 132 to 135°).", "Another structure of this formula, one from the Materials Project in space group Pbcn, lies 19 meV per atom below the crystal. That structure has a formation energy of −2.169 eV per atom and 14.1 Å³ per atom, and is listed with 68 atoms in its primitive cell. On its own mesh of k-points, that structure's gap is 4.5 eV in r²SCAN.", "No moments survive from a start with parallel spins.", "The band gap is indirect, from a point near k = (0, 0.7, 0) to Γ. The least direct gap lies at Γ. Here k is in the reciprocal axes of the conventional cell."]}, "run_times": {"relaxation_and_ground_state": ["The learned potential PET-MAD, first guess at the structure, which DFT may not use (34 atoms): 18 s on 4 vCPUs (AMD EPYC).", "r²SCAN single point, 3 runs (34 atoms): from 8 s (18 k-points, spin-polarised) to 13 s (100 k-points) on 16 vCPUs (AMD EPYC), summing to 32 s.", "r²SCAN single point (34 atoms, 16 k-points): 11 s on 4 vCPUs (AMD EPYC).", "r²SCAN relaxation, 3 runs (34 atoms): from 6 s (16 k-points, 2 steps) to 15 s (16 k-points, 9 steps) on 16 vCPUs (AMD EPYC), summing to 32 s.", "r²SCAN single point with band energies, 2 runs (34 atoms, 30 k-points): 9 s (bands at 21 k-points) and 13 s (bands at 73 k-points) on 16 vCPUs (AMD EPYC).", "r²SCAN+SOC single point with band energies (34 atoms, 16 k-points, bands at 11 k-points): 17 s on 16 vCPUs (AMD EPYC).", "Together these used 29 vCPU-minutes."]}}